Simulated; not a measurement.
{"material": "amorphous HfAl₂O₅", "defect": "interstitial O", "method": "These results are calculated by density functional theory, in the hybrid HSE06 unless a key names another functional. The film is modelled by 6 periodic cells, with no surface, which were chosen from 8 for a low energy and a wide gap. First the learned potential PET-MAD-S 1.6 quenched them from the melt at about 70 K/ps, with springs to keep hot anions from pairing. r²SCAN then aged each by keeping whichever of over 100 local disturbances lowered it, and r²SCAN+rVV10 relaxed it to zero stress. Plain r²SCAN then relaxed its atoms once more. Each site is a random hollow of a cell. The film only relaxes about the defect, and isn't melted or annealed with it. The search can move the defect by a bond or more, and to another place at each charge. Our plane-wave PAW DFT code relaxed each charge at fixed volume and spin, first in r²SCAN (500 eV) from distorted starts and from the neighbouring charges' structures, and then in HSE06 (450 eV) from the best of those, at the k-point (¼, ¼, ¼), with Γ too for the band edges. Spin–orbit coupling and zero-point motion are left out. Charged cells have Kumagai and Oba's correction, and vertical levels that of Gake et al., both in our own code, with the film's dielectric constants from perturbation theory in r²SCAN, at Γ in one to three of its cells.", "known_error": "In our tests, mostly on vacancies, H and main-group guests in oxides and nitrides, a site's thermodynamic level in HSE06 moved by 0.05 eV in VASP at the same structures (root mean square), by 0.2 in a cell four times as large, and by 0.2 with 60% more starts, which moved a mean of six sites by 0.1. Most hardly moved, and a few by 1 eV or more. Those starts moved HSE06's vertical levels by 0.4 eV, and formation energies in both HSE06 and r²SCAN by 0.2, apart from two sites in Si₃N₄. Where we compared them, HSE06's gaps of such cells lay from about 1.5 eV under measured ones (SiO₂ and AlN) to about 1 over (Nb₂O₅), so whether a level near an edge is in a real film's gap isn't settled.", "check_against_measurements": "In HSE06, eleven vertical levels in amorphous oxides were 0.9 eV from measured absorption, photoemission and detrapping energies (root mean square), which misses our bar of 0.6, though an absorption also has the attraction that these leave out. The error in a change was 1.2 eV, against 2.1 for predicting none. HSE06's thermodynamic levels in two silicate glasses failed against redox potentials in melts: under 80% of pairs were in order, and changes were worse than predicting none. A melt compensates each charge and these cells don't, and the errors follow the defect's charge, by about 1 eV for each unit.", "definitions": "A level is the Fermi level at which two relaxed charges are equal in energy, whatever barrier lies between them. A vertical level keeps the atoms of its first charge, and has no attraction between electron and hole. Each method's edges are its own highest filled and lowest empty levels of the same cell with nothing added. They can be tail states, and they and the film's own traps can lie on the miscoordinated atoms that a fast quench leaves. U is the level at which a charge gains an electron less that at which it loses one. It is given only at sites where every carrier is on or beside the defect, so its mean needn't be the difference of the mean levels. A carrier counts as spread if under about half of it lies in a sphere of 15 atoms' volume. So small a cell can't hold a shallow, hydrogen-like state. A state with no unpaired electron is spin-restricted. Each method has its own state of each charge, which is the lowest that it found, except that one with a spread carrier has to be 0.7 eV lower to count, and one with a carrier trapped elsewhere 0.5 eV. Charges that weren't tried can be lower, as the film itself can trap further carriers. A bond is any contact within 0.45 Å of the covalent radii's sum that no third atom bridges at over 80°. Formation energies have the Fermi level at the method's own valence edge, and exchange atoms with O₂ molecules. They leave out what the glass itself gained, where undoing the defect shows a gain. An atom's spin or share is that in its Voronoi cell.", "charges_tried": ["+1", "0", "−1", "−2"], "site": "5 of 6", "place_angstrom": [5.54, 3.67, 10.58], "the_host_cells_atoms_by_number_of_bonds_in_r2scan": {"Al": {"4": 15, "5": 12, "6": 1}, "Hf": {"5": 1, "6": 10, "7": 3}, "O": {"2": 6, "3": 56, "4": 8}}, "structure_before_relaxing_made_from_the_r2scan_host": {"lattice_angstrom": [[10.618, 0.159, -0.004], [0.159, 11.308, 0.23], [-0.005, 0.229, 10.898]], "positions_angstrom": {"Al1": [0.99, 9.96, 5.15], "Al2": [2.52, 11.26, 3.13], "Al3": [4.6, 9.72, 4.42], "Al4": [9.24, 10.96, 9.61], "Al5": [4.25, 2.27, 3.97], "Al6": [3.45, 5.4, 7.94], "Al7": [0.37, 10.29, 1.71], "Al8": [7.95, 9.86, 1.03], "Al9": [1.33, 5.86, 6.26], "Al10": [2.02, 4.98, 10.68], "Al11": [8.77, 0.58, 6.3], "Al12": [4.76, 6.37, 10.6], "Al13": [8.96, 1.45, 0.62], "Al14": [5.3, 5.09, 2.77], "Al15": [1.32, 0.73, 10.4], "Al16": [6.18, 1.04, 2.01], "Al17": [0.28, 8.64, 10.12], "Al18": [4.34, 3.21, 1.13], "Al19": [1.11, 1.17, 5.49], "Al20": [1.08, 3.37, 8.15], "Al21": [9.32, 8.65, 3.55], "Al22": [3.36, 9.65, 9.55], "Al23": [10.14, 5.83, 8.77], "Al24": [3.46, 7.29, 4.1], "Al25": [6.49, 0.38, 4.96], "Al26": [2.28, 7.64, 0.85], "Al27": [2.99, 8.5, 6.92], "Al28": [2.62, 1.19, 8.22], "Hf29": [7.99, 7.47, 10.2], "Hf30": [9.93, 8.75, 7.07], "Hf31": [6.82, 5.94, 7.63], "Hf32": [9.13, 1.92, 3.62], "Hf33": [6.51, 9.34, 7.4], "Hf34": [1.32, 2.82, 2.35], "Hf35": [6.52, 7.05, 4.59], "Hf36": [5.72, 0.67, 9.84], "Hf37": [5.57, 2.73, 7.17], "Hf38": [8.48, 2.88, 8.6], "Hf39": [5.12, 9.12, 1.51], "Hf40": [1.18, 5.87, 3.1], "Hf41": [9.1, 4.32, 5.71], "Hf42": [8.8, 5.41, 2.33], "O43": [9.84, 7.03, 2.91], "O44": [-0.4, 8.75, 5.03], "O45": [10.76, 5.18, 5.09], "O46": [4.16, 9.29, 8.01], "O47": [4.97, 4.94, 0.99], "O48": [6.89, 5.74, 3.03], "O49": [3.45, 5.52, 9.72], "O50": [10.42, 11.64, 10.9], "O51": [6.49, 10.65, 1.79], "O52": [8.18, 5.79, 0.59], "O53": [8.33, 10.14, 6.82], "O54": [2.52, 7.51, 2.63], "O55": [5.89, 7.5, 6.52], "O56": [1.64, 2.17, 9.41], "O57": [6.76, 1.24, 6.45], "O58": [10.59, 6.75, 7.27], "O59": [5.05, 4.78, 7.62], "O60": [10.23, 1.65, 1.87], "O61": [4.64, 5.96, 4.13], "O62": [2.31, 4.28, 3.22], "O63": [3.49, 8.68, 5.24], "O64": [6.07, 6.77, 9.51], "O65": [2.81, 6.82, 7.22], "O66": [4.97, 3.37, 2.82], "O67": [10.62, 11.42, 5.97], "O68": [7.7, 8.43, 4.06], "O69": [5.77, 10.23, 5.6], "O70": [8.99, 0.97, 8.14], "O71": [7.84, 5.96, 5.76], "O72": [7.95, 7.96, 8.06], "O73": [8.13, 0.37, 4.42], "O74": [9.1, 2.97, 10.39], "O75": [4.14, 7.57, 0.55], "O76": [10.39, 9.83, 8.73], "O77": [0.83, 8.78, 0.91], "O78": [2.26, -0.05, 4.84], "O79": [2.14, 8.4, 9.92], "O80": [8.38, 5.52, 8.87], "O81": [8.55, 3.84, 3.77], "O82": [9.14, 2.3, 5.74], "O83": [1.06, 10.2, 3.36], "O84": [5.16, 8.28, 3.45], "O85": [6.88, 8.38, 0.8], "O86": [0.81, 4.68, 9.48], "O87": [9.29, 9.92, 2.24], "O88": [1.63, 1.9, 6.98], "O89": [1.64, 6.0, 0.91], "O90": [4.33, 1.43, 8.38], "O91": [7.76, 1.75, 1.97], "O92": [5.18, 1.71, 0.68], "O93": [10.57, 4.48, 2.12], "O94": [4.48, 10.43, 10.74], "O95": [1.75, 0.12, 1.15], "O96": [4.0, 10.35, 2.89], "O97": [7.82, 0.41, 10.65], "O98": [10.08, 7.26, 9.83], "O99": [0.55, 2.11, 4.11], "O100": [2.31, 11.07, 9.36], "O101": [10.04, 3.94, 7.63], "O102": [2.12, 4.47, 7.22], "O103": [8.93, 9.39, 10.57], "O104": [7.35, 3.9, 7.08], "O105": [2.63, 3.32, 0.68], "O106": [5.53, 1.03, 3.66], "O107": [4.38, 2.61, 5.63], "O108": [2.01, 6.57, 4.81], "O109": [2.95, 1.66, 2.95], "O110": [6.58, 10.49, 9.0], "O111": [6.56, 2.34, 9.05], "O112": [1.36, 9.09, 6.71], "O113": [5.54, 3.67, 10.58]}}, "gap_in_hse06_ev": 5.74, "gap_in_r2scan_ev": 4.64, "levels": [{"charges": "+1/0", "above_valence_edge_in_hse06_ev": 0.73, "below_conduction_edge_in_hse06_ev": 5.01, "above_valence_edge_in_r2scan_ev": -0.03, "notes_on_hse06": ["Here a carrier lies mainly on the film's atoms beyond the defect's first neighbours at charge +1, in a trap that the film has anyway or that the defect made, or the defect has moved."]}, {"charges": "0/−1", "above_valence_edge_in_hse06_ev": 1.95, "below_conduction_edge_in_hse06_ev": 3.79, "above_valence_edge_in_r2scan_ev": 0.85}, {"charges": "−1/−2", "above_valence_edge_in_hse06_ev": 1.31, "below_conduction_edge_in_hse06_ev": 4.43, "above_valence_edge_in_r2scan_ev": 0.59}, {"charges": "0/−2", "above_valence_edge_in_hse06_ev": 1.63, "below_conduction_edge_in_hse06_ev": 4.11, "above_valence_edge_in_r2scan_ev": 0.72}], "vertical_levels": [{"from_charge": "−1", "to_charge": "−2", "above_valence_edge_in_hse06_ev": 3.41, "below_conduction_edge_in_hse06_ev": 2.33}], "u_by_charge_in_hse06_ev": {"−1": -0.64}, "states_in_hse06": [{"charge": "+1", "unpaired_electrons": 1, "carriers": "some trapped elsewhere in the film", "lowest_of_the_charges_tried_at_fermi_levels": "below 0.73 eV", "formation_energy_in_hse06_ev": 0.53, "formation_energy_in_r2scan_ev": 1.14, "correction_included_in_hse06_ev": 0.21, "bonds_of_the_added_O": "O at 1.47, Al at 1.80 Å", "new_bonds_between_anions": ["O47–O113 at 1.47 Å"], "atoms_with_most_spin": [{"atom": "O62", "spin": 0.89, "from_the_added_atom_angstrom": 4.4, "bonds": "Hf at 2.13, Hf at 2.20 Å"}], "other_minima": [{"uncorrected_energy_over_this_in_hse06_ev": 0.06, "unpaired_electrons": 1}, {"uncorrected_energy_over_this_in_hse06_ev": 0.82, "unpaired_electrons": 3}, {"uncorrected_energy_over_this_in_hse06_ev": 1.39, "unpaired_electrons": 3}], "unpaired_electrons_tried_in_either_method": [1, 3], "starts": {"HSE06": 4, "r²SCAN": 26}, "largest_force_ev_per_angstrom": 0.036, "relaxed_positions_of_atoms_that_moved_over_0.15_angstrom": {"Al12": [4.73, 6.51, 10.48], "Al18": [4.33, 2.98, 1.06], "Hf34": [1.22, 2.62, 2.23], "O47": [5.0, 5.37, 1.09], "O51": [6.56, 10.54, 1.95], "O62": [2.31, 4.16, 3.36], "O75": [4.08, 7.69, 0.45], "O92": [5.14, 1.46, 0.7], "O95": [1.69, 0.3, 1.18], "O113": [5.41, 4.43, 11.2]}}, {"charge": "0", "unpaired_electrons": 0, "carriers": "on or beside the defect", "lowest_of_the_charges_tried_at_fermi_levels": "above 0.73 eV and below 1.63 eV", "formation_energy_in_hse06_ev": 1.27, "formation_energy_in_r2scan_ev": 1.11, "bonds_of_the_added_O": "O at 1.48, Al at 1.81 Å", "new_bonds_between_anions": ["O47–O113 at 1.48 Å"], "other_minima": [{"uncorrected_energy_over_this_in_hse06_ev": 0.35, "unpaired_electrons": 0}], "unpaired_electrons_tried_in_either_method": [0, 2], "starts": {"HSE06": 2, "r²SCAN": 25}, "largest_force_ev_per_angstrom": 0.033, "relaxed_positions_of_atoms_that_moved_over_0.15_angstrom": {"Al12": [4.73, 6.49, 10.48], "Al18": [4.32, 2.99, 1.06], "O47": [4.88, 5.42, 1.15], "O51": [6.55, 10.54, 1.93], "O75": [4.08, 7.74, 0.36], "O92": [5.18, 1.5, 0.69], "O113": [5.36, 4.51, 11.23]}}, {"charge": "−1", "unpaired_electrons": 1, "carriers": "on or beside the defect", "formation_energy_in_hse06_ev": 3.21, "formation_energy_in_r2scan_ev": 1.96, "correction_included_in_hse06_ev": 0.03, "bonds_of_the_added_O": "Al at 1.77, Al at 1.77 Å", "atoms_with_most_spin": [{"atom": "O113", "spin": 0.61}, {"atom": "O47", "spin": 0.37, "from_the_added_atom_angstrom": 2.3, "bonds": "Al at 1.74, Al at 1.75 Å"}], "other_minima": [{"uncorrected_energy_over_this_in_hse06_ev": 0.16, "unpaired_electrons": 1}], "unpaired_electrons_tried_in_either_method": [1], "starts": {"HSE06": 2, "r²SCAN": 24}, "largest_force_ev_per_angstrom": 0.027, "relaxed_positions_of_atoms_that_moved_over_0.15_angstrom": {"Al3": [4.46, 9.71, 4.53], "Al4": [8.92, 10.86, 9.51], "Al5": [4.26, 2.4, 3.87], "Al12": [4.96, 5.99, 10.49], "Al14": [5.2, 5.22, 2.82], "Al17": [0.48, 8.65, 9.83], "Al18": [4.4, 3.05, 0.98], "Al22": [3.5, 9.57, 9.74], "Al24": [3.45, 7.3, 4.31], "Al26": [2.25, 7.64, 1.09], "Al27": [2.81, 8.53, 7.31], "O46": [4.32, 9.33, 8.12], "O47": [4.69, 5.91, 1.3], "O51": [6.57, 10.55, 2.02], "O54": [2.51, 7.47, 2.79], "O61": [4.65, 5.97, 4.3], "O63": [3.44, 8.68, 5.46], "O66": [4.9, 3.51, 2.64], "O75": [3.71, 8.22, 0.34], "O76": [10.21, 9.85, 8.67], "O77": [0.98, 8.82, 0.63], "O79": [2.11, 8.52, 9.14], "O92": [5.21, 1.51, 0.69], "O94": [4.75, 10.56, 10.72], "O100": [2.45, 11.07, 9.51], "O106": [5.56, 1.17, 3.63], "O107": [4.44, 2.75, 5.53], "O110": [6.92, 10.58, 8.96], "O113": [5.48, 4.38, 11.0]}}, {"charge": "−2", "unpaired_electrons": 0, "lowest_of_the_charges_tried_at_fermi_levels": "above 1.63 eV", "formation_energy_in_hse06_ev": 4.52, "formation_energy_in_r2scan_ev": 2.55, "correction_included_in_hse06_ev": 0.34, "bonds_of_the_added_O": "Al at 1.69, Al at 1.70 Å", "O_atoms_that_moved_over_1.2_angstrom_and_may_have_moved_the_defect": 1, "unpaired_electrons_tried_in_either_method": [0], "starts": {"HSE06": 2, "r²SCAN": 14}, "largest_force_ev_per_angstrom": 0.03, "relaxed_positions_of_atoms_that_moved_over_0.15_angstrom": {"Al3": [4.44, 9.71, 4.53], "Al4": [8.81, 10.84, 9.44], "Al5": [4.24, 2.55, 3.82], "Al12": [5.02, 5.99, 10.62], "Al14": [5.24, 5.35, 2.67], "Al16": [6.21, 0.9, 2.01], "Al17": [0.43, 8.71, 9.84], "Al18": [4.47, 3.1, 0.87], "Al22": [3.47, 9.6, 9.75], "Al24": [3.48, 7.29, 4.33], "Al25": [6.38, 0.5, 4.92], "Al26": [2.16, 7.68, 1.17], "Al27": [2.78, 8.56, 7.32], "Hf39": [5.1, 8.93, 1.57], "Hf40": [1.19, 5.75, 3.26], "O46": [4.3, 9.36, 8.11], "O47": [4.86, 6.44, 1.35], "O49": [3.41, 5.72, 9.79], "O51": [6.52, 10.48, 2.03], "O54": [2.45, 7.49, 2.86], "O63": [3.43, 8.67, 5.48], "O66": [4.87, 3.63, 2.55], "O75": [3.53, 8.38, 0.38], "O76": [10.17, 9.87, 8.63], "O77": [0.9, 8.84, 0.66], "O79": [2.06, 8.61, 9.13], "O84": [5.08, 8.28, 3.61], "O92": [5.18, 1.48, 0.68], "O94": [4.82, 10.48, 10.69], "O100": [2.45, 11.12, 9.55], "O106": [5.53, 1.25, 3.6], "O107": [4.46, 2.82, 5.5], "O108": [2.08, 6.43, 4.93], "O110": [6.94, 10.59, 8.92], "O113": [5.43, 4.36, 10.86]}}]}